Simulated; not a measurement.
{"formula": "Cd2PaNpO8", "space_group": "Cmmm", "property": "effective masses", "method": {"name": "r²SCAN without spin–orbit coupling or phonons, as the bare bands' conductivity masses, averaged over each edge's carriers at 300 K", "program": "The DFT code and BoltzTraP2 26.3.1"}, "notes": ["A carrier's mass is the harmonic mean over directions.", "The distance to the next band is the least at one k-point, among the states within 0.1 eV of the edge.", "A density-of-states mass gives the effective density of states at 300 K, and can lie under the conductivity mass where a band isn't parabolic.", "Values are capped at 50 mₑ. A heavier mass is only rough, and the interpolation's noise can make it far too light.", "In reality an actinide's 5f bands are much changed by spin–orbit coupling and by correlation, which are left out, so the figures for any edge that is made of them are only a rough guide.", "Coordinates of k are in the reciprocal axes of the conventional cell.", "The remaining notes are on the crystal's structure and ground state.", "Few compounds of Pa have been made, so a missing competing phase is likelier than usual.", "Where empty 5f levels set the gap, that in r²SCAN can be far narrower than a hybrid functional's, and we haven't tested it against measurement.", "With spin–orbit coupling a gap in r²SCAN is usually too narrow, so it needn't be nearer the real one than the gap without."], "caution": "Some of these results are doubtful; see the notes after them.", "values": {"electron_mass_mₑ": "over 50", "electron_masses_by_direction_mₑ": {"along b": 35, "along a": "over 50", "along c": "over 50"}, "electron_density_of_states_mass_mₑ": 27, "effective_density_of_conduction_states_at_300_K_per_cm3": 3.4e+21, "conduction_bottom_at": "zone-boundary point k = (0, 1, 0)", "distance_to_the_next_conduction_band_eV": 0.56, "hole_mass_mₑ": 2.0, "hole_masses_by_direction_mₑ": {"along a": 0.77, "along c": 6.6, "along b": 46}, "hole_density_of_states_mass_mₑ": 6.1, "effective_density_of_valence_states_at_300_K_per_cm3": 3.7e+20, "valence_top_at": "near k = (0, 0.5, 0)", "distance_to_the_next_valence_band_eV": 0.15}, "structure": {"cell": {"a": 6.897, "b": 7.076, "c": 7.082}, "sites": [["Cd", "4k", 0, 0, 0.2485], ["Pa", "2b", 0.5, 0, 0], ["Np", "2c", 0.5, 0, 0.5], ["O", "4g", 0.2083, 0, 0], ["O", "4h", 0.2219, 0, 0.5], ["O", "8n", 0, 0.3199, 0.2693]], "relaxed_in": "r²SCAN", "starting_structure": "a calculated one from the Alexandria database"}, "ground_state": {"method": "r²SCAN", "program": "dft", "energy_above_hull_meV_per_atom": 56, "magnetic_order": "none"}, "notes_on_the_results": {"notes": ["Electrons, whose edge lies at the zone-boundary point k = (0, 1, 0): 35.2 mₑ along b, 61 along a and 3400 along c, with a harmonic mean of 66. Their density-of-states mass, with all bands and valleys, is 26.5 mₑ. At the edge's own wavevector, the next band lies 0.72 eV higher. Among the states within 0.1 eV of the edge, that vertical distance falls to about 0.56 eV.", "The gap of these bands, 0.97 eV, is well under HSE06's with spin–orbit coupling, 2.26, so their edges may be other states than the real ones, or have other shapes."], "on_the_method": {"known_error": "We have no test on bands as narrow as its electrons', whose masses depend strongly on the functional, and whose real carriers often hop as small polarons."}}, "run_times": {"this_property": ["r²SCAN single point with band energies, 2 runs (12 atoms, 144 k-points): 31 s (bands at 2 k-points) and 40 s (bands at 62 k-points) on 4 vCPUs (Intel Xeon).", "r²SCAN single point with band energies, 4 runs (12 atoms, 144 k-points): from 14 s (bands at 288 k-points) to 18 s (bands at 320 k-points) on 16 vCPUs (AMD EPYC), summing to 63 s.", "BoltzTraP2, band interpolation and Boltzmann transport (12 atoms, 3 bands, 571 irreducible k-points): 6 s on 4 vCPUs (AMD EPYC).", "Together these used 22 vCPU-minutes."]}}